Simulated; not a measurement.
{"formula": "BaSr2AlO4F", "space_group": "I4/mcm", "property": "point defect", "of": {"defect": "La on Ba's site"}, "method": {"name": "r²SCAN supercell at one k-point, searched from several starting structures in PBEsol, relaxed in VASP, given its energies by single points in our DFT code, corrected for its size, and set against HSE06's band edges", "program": "VASP 6.6.1 for the supercells' structures, with our DFT code for their energies, our DFT code for the band edges and the permittivity, and pydefect 0.10.1 for the correction", "known_error": "Twenty donors' levels were 0.15 eV from measured ones on average, but the seven deeper than 0.1 eV were 0.4 off and the worst 1.4; formation energies were 0.5 eV off for Schottky and Frenkel pairs, nearly all in halides, and a like calculation of neutral oxygen vacancies was 0.8 eV off. All those tests but the oxygen vacancies' had VASP's energies for the supercells, and not our DFT code's. The cells weren't relaxed again in our DFT code, which would usually change the energies only slightly."}, "notes": ["Charges from +1 to −3 were calculated, in a supercell of 72 atoms whose images lie 9.8 Å apart. There, at one mean-value k-point, away from Γ, VASP relaxed 20 defect structures with PBEsol, and then, with r²SCAN, the best at each charge that the defect held. A relaxation stops, often at its first step in the second functional, once it is predicted to gain under 4 meV more in the first or 8 meV in the second, and that gain is counted. One that runs out of steps may have up to 50 meV left. The size correction (after Kumagai and Oba) uses a static permittivity of 12.2 to 13.9 by axis.", "Where La has a partly filled d or f shell, its levels are less sure, since r²SCAN misplaces such a shell.", "The remaining notes are on the crystal's structure and ground state.", "The gap in r²SCAN is typically 20 to 30% too narrow, by our tests."], "caution": "Some of these results are doubtful; see the notes after them.", "values": {"host_band_gap_eV": 6.12, "stable_charges": [1, 0], "further_charges_may_be_stable": true, "transition_levels": [{"charges": "+1/0", "above_valence_band_eV": null, "below_conduction_band_eV": null}], "formation_energy_with_fermi_level_at_valence_band_top_eV": {"+1": -3.31, "0": null}, "formation_energy_with_fermi_level_in_mid_gap_eV": -0.25, "growth_for_these_energies": {"favours_the_defect": "most", "chemical_potentials_from_elements_at_0_K_eV": {"La": -0.69, "Ba": -0.33}, "in_equilibrium_with": ["solid LaAl₂ from the Materials Project", "solid SrF₂ from the Materials Project", "solid La₂O₃ from the Materials Project", "solid SrO from the Materials Project", "solid SrLaAlO₄ from our own calculations"]}, "unpaired_electrons": {"+1": 0, "0": 1}}, "structure": {"cell": {"a": 6.901, "c": 11.206}, "sites": [["Ba", "4a", 0, 0, 0.25], ["Sr", "8h", 0.1688, 0.6688, 0], ["Al", "4b", 0, 0.5, 0.25], ["O", "16l", 0.1385, 0.6385, 0.3535], ["F", "4c", 0, 0, 0]], "relaxed_in": "r²SCAN", "starting_structure": "a calculated one from the Materials Cloud three-dimensional crystals database, as copied in the data set Massive Atomic Diversity"}, "ground_state": {"method": "r²SCAN", "program": "our DFT code", "energy_above_hull_meV_per_atom": 0, "magnetic_order": "none"}, "notes_on_the_results": {"notes": ["Aligned by the mean electrostatic potential, HSE06's valence-band top lies 0.78 eV below r²SCAN's, and its conduction-band bottom 0.18 eV above r²SCAN's, whose gap is 5.16 eV with the supercell's settings. Unless it is said below, a deep level stays put while those edges move, so its depth changes by that edge's shift.", "The formation energies and levels are from single points in our DFT code with r²SCAN, at the same k-point, on the structures that VASP relaxed: the perfect cell's and the defect's at charges of +1, 0, −1, −2 and −3, and also as the trapped electron distorts it. The elements' energies are our DFT code's too, as the chemical potentials are. The structures, the spins, the orbitals that decide which states count and the relaxation that follows a capture are VASP's. So are r²SCAN's own gap and band edges above.", "It isn't known whether the defect can turn negative.", "At a charge of +1, it has 8 O at 2.71 to 2.76 Å and 2 F at 2.75 Å, where Ba had 2 F at 2.80 Å and 8 O at 2.91 Å. At a charge of 0 the defect has the localised electron. 99% of its orbital is on one La. The La's 8 bonds to O, of 2.71 to 2.76 Å, lengthen by between 0.12 and 0.21 Å, and its 2 bonds to F, of 2.75 Å, lengthen by between 0.00 and 0.06 Å.", "The following capture's numbers are only for information, and aren't settled, since the energy of one of its two charges isn't. At a charge of 0 the defect can capture a hole from the valence-band top, which frees 3.77 eV. The atoms then move, by 2.4 amu^½ Å in mass-weighted distance, and give 1.20 eV to phonons, so the emission peaks at 2.57 eV. Of that relaxation, 0.46 eV is the correction for the cell's size, mostly for the ions' polarisation beyond it. The motion and its forces are only those within the cell. By the forces that set off that motion, the phonons' mean energy is 46 meV, and so the Huang–Rhys factor is 26. That makes the band 0.55 eV wide at half its height in the cold, and 0.66 eV at 300 K. The two states' parabolas cross 1.4 eV up, which is the classical barrier to capture without light. Any error in HSE06's gap passes into these energies.", "At a charge of 0 the electron settles on La, whose empty 4f levels r²SCAN puts too low, so that charge's energy and levels aren't settled.", "These numbers aren't settled, and are only for information. With the Fermi level at the valence-band top, the formation energy came out at 0.46 eV at a charge of 0. A localised carrier's energy is from an orbital of the distorted cell without it, and moves with its band edge from r²SCAN to HSE06. Counted from the valence-band top, the runs put the level (+1/0) at 3.77 eV.", "With the Fermi level at the valence-band top, the formation energy is 7.93 eV at a charge of −1, 14.12 eV at −2 and 20.47 eV at −3. By these runs those charges are never stable, and in a larger cell the defect may not keep them.", "F₂ and O₂ are taken as no richer than at 1000 K and 1 bar, and all else is at 0 K. With the Fermi level less than 3.31 eV above the valence-band top its energy is below zero, so it would form until it had pushed the Fermi level back.", "Only the nearest neighbours are listed, so longer bonds may be left out. HSE06 often makes so wide a gap too narrow, by a few tenths of an eV or, in the widest, by over 2 eV, so levels may lie further from one edge or both than is given, and one just inside the true gap may be missed. The edges' error also passes into the formation energies of charged states, and of those with a shallow or localised carrier.", "Since r²SCAN puts La's 4f levels too low, the charge of 0 may not be stable at all."]}, "run_times": {"this_property": ["Our DFT code, r²SCAN single point, 8 runs: from 8 s (18 atoms, 32 k-points) to 53 s (72 atoms, 1 k-point, spin-polarised, charged cell) on 4 vCPUs, summing to 3.8 min.", "Our DFT code, HSE06 single point with band energies (18 atoms, 3×3×3 k-mesh, bands at 2 k-points): 40 s on 16 vCPUs (AMD EPYC).", "Our DFT code, r²SCAN single point with band energies, 2 runs (18 atoms, 75 k-points): 9 s (bands at 4 k-points) and 10 s (bands at 14 k-points) on 4 vCPUs (AMD EPYC).", "Our DFT code, r²SCAN DFPT Γ-point phonons, permittivity and Born charges with their ground state (18 atoms, 32 k-points, further k-points of its own for the field's response): 32 s on 16 vCPUs (AMD EPYC).", "pydefect, finite-size charge corrections, 27 runs: 2 to 5 s each on 4 vCPUs, summing to 74 s.", "Its runs, timed or not, include those on the perfect crystal, and any on an element, but not those behind its hull of competing phases."]}}